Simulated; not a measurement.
{"formula": "Y3FeAl3Sn2", "space_group": "P-62m", "property": "Mössbauer parameters", "of": {"nucleus": "119Sn"}, "method": {"name": "r²SCAN", "program": "dft", "known_error": "These runs use the DFT code's usual PAW data, as the ground state did."}, "notes": ["The parameters are for atoms at rest. Velocities are for the γ ray of 23.87 keV. The splitting has the sign of eQVzz, for the excited level's tabulated quadrupole moment Q of −132 mb (Stone, IAEA, INDC(NDS)-0833, 2021).", "The hyperfine field rests on the calculated magnetic order, leaves out its orbital and dipolar parts, and isn't given as a value. At Sb in Pd₂MnSb it was 15% too large (Phys. Rev. C 13, OSTI 7362589).", "The isomer shift is against CaSnO₃ or SnO₂, from the density at the nucleus by a straight line that is fitted to the measured shifts of 27 sites. How well it ranks similar crystals hasn't been tested.", "Spin–orbit coupling is left out, which can move the gradients at and beside Sn. In our tests it moved some heavy elements' by next to nothing, and Bi's in Bi₂Se₃ by over half.", "The gradients are those of the magnetic state, whose order, uneven filling of the orbitals or slight distortion can give a site a gradient or an asymmetry that the structure's symmetry forbids.", "The remaining notes are on the crystal's structure and ground state.", "r²SCAN puts the magnetic metals Cr, Fe and Co too low in energy beside many of their compounds, so one that has been made can seem unstable, most of all where that element is among its competing phases.", "r²SCAN can give a metal moments that are too large, or that the real one lacks, and can choose the wrong order."], "structure": {"cell": {"a": 7.255, "c": 4.29}, "sites": [["Y", "3f", 0.3904, 0, 0], ["Fe", "1a", 0, 0, 0], ["Al", "3g", 0.7838, 0, 0.5], ["Sn", "2d", "1/3", "2/3", 0.5]], "relaxed_in": "r²SCAN", "starting_structure": "a calculated one from the Alexandria database"}, "values": {"sites": {"Sn": {"isomer_shift_mm_per_s": 1.79, "quadrupole_splitting_mm_per_s": 1.06, "Vzz_1e21_V_per_m2": -12.8, "asymmetry": 0, "Vzz_axis": "along c", "contact_hyperfine_field_T": null}}}, "ground_state": {"method": "r²SCAN", "program": "dft", "energy_above_hull_meV_per_atom": 64, "magnetic_order": "antiferromagnetic"}, "notes_on_the_results": {"notes": ["At Sn the calculation gives a contact hyperfine field of zero.", "By Löwdin's projections in the DFT code, Sn's valence shell holds 1.26 s and 3.15 p electrons, of which the p orbital along the axis of Vzz holds 1.16 electrons, and the two across it 0.99 each on average. These counts move charge from anions to cations, so they compare only between sites with like neighbours, and to about 0.03 electron. In our tests an imbalance of under 0.2 electron followed the gradient poorly. In a few test crystals an s electron was worth about +3.6 mm/s of shift, and a p electron −0.4."]}, "run_times": {"this_property": ["r²SCAN single point with electric field gradients (18 atoms, 648 k-points, spin-polarised): 3.0 min on 4 vCPUs (Intel Xeon).", "r²SCAN single point with electric field gradients on a coarser k-mesh as a check (18 atoms, 294 k-points, spin-polarised): 4.0 min on 4 vCPUs (Intel Xeon).", "r²SCAN single point (18 atoms, 5×5×5 k-mesh, spin-polarised): 27 s on 16 vCPUs (AMD EPYC).", "Together these used 36 vCPU-minutes."]}}